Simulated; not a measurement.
{"formula": "Pr3Si6N11", "space_group": "P4bm", "property": "elastic stiffness", "method": {"name": "r²SCAN, from the stresses under strains of about 1% with the atoms relaxed, at 0 K", "program": "our DFT code", "known_error": "In our tests of r²SCAN on semiconductors and insulators without moments, the bulk modulus was typically 6% from the measured one (167 crystals), and the shear modulus 4%, mostly too high (57)."}, "notes": ["The constants are the independent ones, in Voigt's notation, with x along a and y in the plane of a and b.", "The first three moduli are a polycrystal's, as Hill's means of Reuss's and Voigt's bounds, and they give the sound speeds and the Debye temperature. The hydrostatic bulk modulus is a single crystal's, in the limit of zero pressure. The minimum conductivity is Cahill's estimate of what vibrations alone would carry in the same solid fully disordered, at high temperature, and isn't the crystal's.", "An elastically stable crystal can still have unstable vibrations.", "With 4f held in the core, any softening from those electrons' order or their response to a strain is left out. In our tests on 19 such crystals of trivalent lanthanides, eight of them elements, the bulk modulus was typically 4% from the measured one.", "The remaining notes are on the crystal's structure and ground state.", "Pr is calculated as trivalent, with its 4f electrons held in the core, so their moment and levels are left out. Its PAW file is pslibrary's, regenerated with an added f projector that was set by agreement with VASP.", "The gap in r²SCAN is usually too narrow, but the 4f levels that are left out, above all Pr's and Tb's, can really lie inside a wide gap, and make the real one narrower still."], "values": {"bulk_modulus_GPa": 163, "shear_modulus_GPa": 108, "young_modulus_GPa": 266, "poisson_ratio": 0.23, "elastically_stable": true, "elastic_constants_GPa": {"C11": 314, "C12": 133, "C13": 72.8, "C33": 293, "C44": 95.4, "C66": 146}, "density_g_per_cm3": 4.96, "hydrostatic_bulk_modulus_GPa": 162, "bulk_modulus_bounds_GPa": [162, 164], "shear_modulus_bounds_GPa": [106, 110], "universal_anisotropy_index": 0.2, "bulk_over_shear_modulus": 1.51, "young_moduli_along_x_y_z_GPa": [251, 251, 269], "linear_compressibilities_along_x_y_z_per_TPa": [1.83, 1.83, 2.5], "longitudinal_sound_speed_km_per_s": 7.87, "transverse_sound_speed_km_per_s": 4.67, "mean_sound_speed_km_per_s": 5.17, "debye_temperature_K": 664, "minimum_lattice_thermal_conductivity_W_per_m_K": 1.8}, "structure": {"cell": {"a": 10.131, "c": 4.861}, "sites": [["Pr", "2a", 0, 0, 0], ["Pr", "4c", 0.1817, 0.6817, 0.0173], ["Si", "4c", 0.383, 0.883, 0.0502], ["Si", "8d", 0.0788, 0.2093, 0.5404], ["N", "2b", 0.5, 0, 0.0774], ["N", "4c", 0.3464, 0.8464, 0.7046], ["N", "8d", 0.0754, 0.2312, 0.188], ["N", "8d", 0.0797, 0.8211, 0.6489]], "relaxed_in": "r²SCAN", "starting_structure": "a measured one from the Crystallography Open Database"}, "ground_state": {"method": "r²SCAN", "program": "our DFT code", "energy_above_hull_meV_per_atom": 0, "magnetic_order_without_4f_moments": "none"}, "run_times": {"this_property": ["Our DFT code, r²SCAN relaxation in a fixed cell for the elastic constants, 5 runs (40 atoms, 32 k-points): from 16 s (2 steps) to 58 s (5 steps) on 16 vCPUs (AMD EPYC), summing to 3.3 min."]}}